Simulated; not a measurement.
{"formula": "MgSnAsP", "space_group": "I2_12_12_1", "property": "point defect", "of": {"defect": "Mg vacancy"}, "method": {"name": "DD-RSH-CAM supercell at one k-point, with the atoms held where r²SCAN+rVV10 left them after a search in PBEsol, and corrected for its size", "program": "VASP 6.6.1, with our DFT code for the band gap and the permittivities, and pydefect 0.10.1 for the correction", "known_error": "This sort of defect wasn't checked systematically, but donors' levels deeper than 0.1 eV were 0.4 eV from measured ones on average, and anion vacancies' 0.2 eV."}, "notes": ["Charges from +4 to −2 were calculated, in a supercell of 48 atoms whose images lie 11.1 Å apart. There, at one mean-value k-point, away from Γ, VASP relaxed 39 defect structures with PBEsol, and then, with r²SCAN+rVV10, the best at each charge that the defect held. A relaxation stops, often at its first step in the second functional, once it is predicted to gain under 4 meV more in the first or 8 meV in the second, and that gain is counted. One that runs out of steps may have up to 50 meV left. The size correction (after Kumagai and Oba) uses a static permittivity of 10.9 to 11.8 by axis.", "At a charge of 0 or above, the vacancy's holes can bond the anions around it in many ways. So further starting structures brought those anions together, or moved one towards the empty site. The most promising new structures, if any, were also relaxed in r²SCAN+rVV10, and count where it finds them clearly lower. A still lower one isn't ruled out.", "The remaining notes are on the crystal's structure and ground state.", "The gap in r²SCAN+rVV10 is typically 20 to 30% too narrow, by our tests."], "caution": "Some of these results are doubtful; see the notes after them.", "structure": {"cell": {"a": 5.934, "b": 6.011, "c": 11.674}, "sites": [["Mg", "4c", 0, 0.25, 0.1169], ["Sn", "4c", 0, 0.25, 0.6235], ["As", "4a", 0.7562, 0, 0.25], ["P", "4b", 0.25, 0.9916, 0]], "relaxed_in": "r²SCAN+rVV10", "starting_structure": "a calculated one from the Open Quantum Materials Database"}, "values": {"host_band_gap_eV": 1.86, "stable_charges": [2, 1, 0, -2], "transition_levels": [{"charges": "+2/+1", "above_valence_band_eV": 0.58, "below_conduction_band_eV": 1.28}, {"charges": "+1/0", "above_valence_band_eV": 0.79, "below_conduction_band_eV": 1.07}, {"charges": "0/-2", "above_valence_band_eV": 0.94, "below_conduction_band_eV": 0.92}]}, "ground_state": {"method": "r²SCAN+rVV10", "program": "our DFT code", "energy_above_hull_meV_per_atom": 3, "magnetic_order": "none"}, "notes_on_the_results": {"notes": ["VASP then ran DD-RSH-CAM on five of the defect's structures and on the perfect cell, with the atoms held. Those are the states that were stable in r²SCAN or might become so, and the hybrid hasn't tested any other charge. The valence-band top is the perfect cell's highest level, moved by r²SCAN's step from its k-point to the true top, and the gap of 1.9 eV is DD-RSH-CAM's by our DFT code. These values leave out spin–orbit coupling, which narrows the ground state's gap by 0.04 eV. DD-RSH-CAM's share of exact exchange falls from 100% at short range to 11% at long range, which is the inverse of the crystal's electronic permittivity, and is half way between at 0.4 Å.", "As the Fermi level rises through the gap, the defect's charge goes from +2 to +1, then 0, then −2. (+2/+1) lies 0.58 eV above the valence-band top and 1.28 eV below the conduction-band bottom. (+1/0) lies 0.79 eV above the valence-band top and 1.07 eV below the conduction-band bottom. (0/−2) lies 0.94 eV above the valence-band top and 0.92 eV below the conduction-band bottom. It takes more than one electron at once (negative U), and there the charge −1 lies 0.10 eV higher.", "Counting from the valence-band top, the study from r²SCAN+rVV10's energies, in HSE06's gap of 1.7 eV, has (+2/+1) at 0.41 eV; (+1/0) at 0.65 eV; (0/−2) at 0.83 eV. That puts (+2/+1) 1.30 eV, (+1/0) 1.06 eV and (0/−2) 0.89 eV below HSE06's conduction-band bottom.", "At a charge of −2, its 2 nearest P (at first 2.54 Å away) move about 0.2 Å inwards, and its 2 nearest As (at first 2.60 Å away) move about 0.35 Å inwards. At a charge of 0, one As atom nearby moves 2.4 Å, into the empty site, and then has 2 P at 2.42 to 2.45 Å and 1 As at 2.53 Å. At a charge of +1, with one unpaired electron and 34% of the atoms' spin on one Sn, one As atom nearby moves 2.5 Å, into the empty site, and then has 2 P at 2.41 to 2.45 Å and 1 As at 2.51 Å. At a charge of +2, one As atom nearby moves 2.5 Å, into the empty site, and then has 2 P at 2.43 Å and 1 As at 2.50 Å.", "At a charge of 0, +1 and +2 it has in effect become As on Mg's site beside a vacancy of As. No barrier to that change was calculated, so a plain vacancy may persist, with other levels. Only the nearest neighbours are listed, so longer bonds may be left out.", "The charge +1 is stable by only 0.11 eV, which is within this method's error, so it may not be stable at all."]}, "run_times": {"this_property": ["Our DFT code, r²SCAN DFPT permittivity and Born charges with their ground state (8 atoms, 135 k-points, 540-point k-mesh for the density and further k-points of its own for the field's response): 61 s on 16 vCPUs (AMD EPYC).", "Our DFT code, RPA@r²SCAN dielectric matrix at one q-point with its ground state (8 atoms, 4 k-points, 869 empty bands, 150 eV screening cutoff): 12 s on 16 vCPUs (AMD EPYC).", "Our DFT code, DD-RSH-CAM single point (8 atoms, 75 k-points): 62 s on 16 vCPUs (AMD EPYC).", "Our DFT code, DD-RSH-CAM's screened stand-in single point with band energies (8 atoms, 75 k-points, bands at 3 k-points): 96 s on 16 vCPUs (AMD EPYC).", "Our DFT code, r²SCAN single point, 2 runs (8 atoms): 4 s (48 k-points) and 14 s (200 k-points) on 4 vCPUs.", "Our DFT code, r²SCAN single point with band energies, 3 runs (8 atoms): from 5 s (5×5×5 k-mesh, bands at 4 k-points) to 22 s (48 k-points, bands at 76 k-points) on 4 vCPUs, summing to 41 s.", "Our DFT code, HSE06 single point with band energies (8 atoms, 75 k-points, bands at 3 k-points): 69 s on 16 vCPUs (AMD EPYC).", "Our DFT code, r²SCAN DFPT Γ-point phonons, permittivity and Born charges with their ground state (8 atoms, 135 k-points, 540-point k-mesh for the density and further k-points of its own for the field's response): 82 s on 16 vCPUs (AMD EPYC).", "pydefect, finite-size charge corrections, 40 runs: 2 to 4 s each on 4 vCPUs, summing to 87 s.", "Its runs, timed or not, include those on the perfect crystal, and the semilocal search for the defect's structures."]}}